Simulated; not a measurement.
{"title": "Te in place of As, by its depth in InAs(110)", "sort": "surface segregation", "process": "epitaxy on InAs from the vapour, or its doping, pretreatment or contamination", "equation": "Te (deep) + As (shallow) → Te (shallow) + As (deep)", "surface": "InAs(110): unreconstructed, and the face of cleavage rather than the usual one of growth. It is clean.", "series": [{"series": "surface segregation, as the dopant changes (its sublattice: anion sites; crystal: InAs; face: (110); cover: none)", "what_changes": "the dopant", "here": "Te"}, {"series": "surface segregation, as the crystal changes (dopant: Te; its sublattice: anion sites; face: (110); cover: none)", "what_changes": "the crystal", "here": "InAs"}], "method": {"slab": "The slab has 9 atomic layers, and was built at the bulk's r²SCAN+rVV10 lattice constants. Its lowest layer is held, as is the underside's ending of H. The top's reconstruction and cover were chosen, and weren't tested against others. The dopant was relaxed from the lattice's sites, and from those with four neighbours in the lattice also with one bond stretched. No other form, such as an interstitial, was searched for. For this record DFT relaxed all but the 24 held atoms of the slab's 120 (In₅₄As₅₃H₁₂Te), in a periodic cell of 12.90 by 12.17 Å at 90° (1.57 nm²) that is 32.5 Å high.", "dft": "Plane-wave PAW DFT in our DFT code, with a cutoff of 510 eV (around which the plane waves fade out), a 2×2 mesh of k-points shifted from Γ by 0.5 and 0.5 of a step, Gaussian smearing of 0.02 eV and a dipole correction. Structures were converged on r²SCAN+rVV10's own forces, to 0.03 eV/Å unless a doubt says otherwise, by our optimiser, in which a learned potential only chooses the next point. Each energy is then a single point with a search for lower electronic states, magnetic ones included. The values in HSE06-D3(BJ), rev-vdW-DF2 and RPBE are such single points on r²SCAN+rVV10's structures, and not those methods' own minima or saddles. RPBE has no dispersion term, so can put a state that dispersion binds, as it does a large adsorbed molecule, far too high. The values on a finer k-mesh are single points on the same structures.", "search": "Each slab was relaxed by DFT from the built lattice, with no search for rebuilt forms, so a lower form may exist."}, "known_errors": ["This sort of step missed our check against measurements. Against 6 measured segregation enthalpies on Si(001) and Ge(001), r²SCAN+rVV10 was off by 0.29 eV on average (53% of their mean size), and too low in 4. On the same structures the error was 0.30 eV (53%) in HSE06-D3(BJ), 0.26 eV (47%) in rev-vdW-DF2, 0.28 eV (51%) in RPBE. Of 9 differences over 0.3 eV between those cases, r²SCAN+rVV10 had the right sign in 8, and was off by 0.39 eV (72%) on average. The references are all one laboratory's, from growth that may not have reached equilibrium, and no compound was checked.", "On our structures, mostly of non-metals, VASP's single points repeated 133 of r²SCAN+rVV10's barriers to 0.008 eV on average (1% of their mean size), and 159 reaction energies to 0.012 eV (1%). A finer k-mesh moved such values by under 0.01 eV on average (under 1%), and by 0.17 eV at most.", "Segregation energies can depend more on the k-mesh than that average, where the dopant gives a carrier. A dopant can also give its carrier to the surface's own states, and its energy then needn't have levelled off by the deep reference's layer.", "Energies are electronic ones, extrapolated to no smearing, with no zero-point, thermal or entropy terms and no spin–orbit coupling. They hold for this slab and coverage, and the slab's size wasn't varied for this case."], "doubts": ["Some of these results are doubtful; see the notes after them."], "values": [{"quantity": "segregation energy to the top atomic layer", "definition": "The neutral slab's energy with the Te atom there, less that with it in the sixth atomic layer, so it's negative where the shallower site is favoured. There is one Te atom to 157 Å² of the face, so neither state is the dilute bulk's. A state whose carrier was spread out was also relaxed from the structure and moments of one in which it's trapped.", "eV": {"r²SCAN+rVV10": -0.83, "HSE06-D3(BJ)": -0.87, "rev-vdW-DF2": -0.54, "RPBE": -0.55, "r²SCAN+rVV10 on a finer k-mesh": -0.69}, "agreement": "The slab's 3 methods with dispersion agree on the sign, and span 0.33 eV, or 40% of r²SCAN+rVV10's value. RPBE, without dispersion, has the same sign as r²SCAN+rVV10."}, {"quantity": "segregation energy to the second atomic layer", "definition": "As for the value before, at this site.", "eV": {"r²SCAN+rVV10": -0.25, "HSE06-D3(BJ)": -0.27, "rev-vdW-DF2": -0.05, "RPBE": -0.09, "r²SCAN+rVV10 on a finer k-mesh": -0.11}, "agreement": "The slab's 3 methods with dispersion agree on the sign, and span 0.22 eV, or 88% of r²SCAN+rVV10's value. RPBE, without dispersion, has the same sign as r²SCAN+rVV10."}, {"quantity": "segregation energy to the third atomic layer", "definition": "As for the value before, at this site.", "eV": {"r²SCAN+rVV10": -0.15, "HSE06-D3(BJ)": -0.15, "rev-vdW-DF2": -0.01, "RPBE": -0.04, "r²SCAN+rVV10 on a finer k-mesh": -0.04}, "agreement": "The slab's 3 methods with dispersion agree on the sign, and span 0.14 eV, or 93% of r²SCAN+rVV10's value. RPBE, without dispersion, has the same sign as r²SCAN+rVV10."}, {"quantity": "segregation energy to the fourth atomic layer", "definition": "As for the value before, at this site.", "eV": {"r²SCAN+rVV10": 0.01, "HSE06-D3(BJ)": 0.02, "rev-vdW-DF2": 0.13, "RPBE": 0.11, "r²SCAN+rVV10 on a finer k-mesh": 0.09}, "agreement": "The slab's 3 methods with dispersion agree on the sign, and span 0.12 eV."}], "notes": ["HSE06-D3(BJ)'s values are less sure, since the program warned of the state “Te in the sixth atomic layer” (gap may close).", "In HSE06-D3(BJ) the atoms' moments differ much from r²SCAN+rVV10's in the state “Te in the sixth atomic layer”."], "states": {"about": "All of these are r²SCAN+rVV10's, unless a key names another method. An atom's number is its place in the cell, and a bonded neighbour is any atom within about 1.3 times the sum of the covalent radii, which at a saddle can be a mere contact. Atoms' moments are Hirshfeld's. A slab's gap and edges are those of the whole thin slab at its k-points, surface states and underside included, so they aren't the material's own. Those points omit Γ, so they can overstate even the slab's gap, and serve only to compare states. The dipole is the whole cell's, and is positive where its positive end is on top.", "each": [{"state": "Te in the top atomic layer", "formula": "In₅₄As₅₃H₁₂Te", "forms_relaxed_by_dft": 1, "bonded_neighbours_Å": {"Te4": "In7 2.80, In16 2.84, In8 2.97"}, "bader_charges_e": {"Te4": -0.62}, "moments_muB": {"cell": 1.0, "In8": 0.47, "As5": 0.13}, "gap_eV": {"r²SCAN+rVV10": 0.73, "HSE06-D3(BJ)": 0.94}, "band_edges_from_the_vacuum_eV": {"r²SCAN+rVV10": {"highest_filled": -4.58, "lowest_empty": -3.85}, "HSE06-D3(BJ)": {"highest_filled": -4.62, "lowest_empty": -3.68}}, "dipole_e_Å": 0.09, "positions_Å": "Te4 2.15 4.32 24.89; In7 -0.20 5.63 24.11; In8 4.56 6.07 24.75; In16 2.16 2.88 22.45"}, {"state": "Te in the second atomic layer", "formula": "In₅₄As₅₃H₁₂Te", "forms_relaxed_by_dft": 2, "bonded_neighbours_Å": {"Te20": "In32 2.85, In22 2.85, In23 2.85, In8 3.01"}, "bader_charges_e": {"Te20": -0.66}, "moments_muB": {"cell": 1.0, "In8": 0.47, "As4": 0.12, "As5": 0.12}, "gap_eV": {"r²SCAN+rVV10": 0.7, "HSE06-D3(BJ)": 0.91}, "band_edges_from_the_vacuum_eV": {"r²SCAN+rVV10": {"highest_filled": -4.56, "lowest_empty": -3.86}, "HSE06-D3(BJ)": {"highest_filled": -4.6, "lowest_empty": -3.69}}, "dipole_e_Å": 0.0, "positions_Å": "In8 4.30 5.68 25.03; Te20 4.30 7.39 22.56; In22 2.04 9.14 22.58; In23 6.56 9.14 22.58; In32 4.30 5.86 20.15"}, {"state": "Te in the third atomic layer", "formula": "In₅₄As₅₃H₁₂Te", "forms_relaxed_by_dft": 2, "bonded_neighbours_Å": {"Te28": "In40 2.87, In32 2.88, In31 2.89, In16 2.97"}, "bader_charges_e": {"Te28": -0.68}, "moments_muB": {"cell": 1.0, "In7": 0.41}, "gap_eV": {"r²SCAN+rVV10": 0.37, "HSE06-D3(BJ)": 0.49}, "band_edges_from_the_vacuum_eV": {"r²SCAN+rVV10": {"highest_filled": -4.31, "lowest_empty": -3.95}, "HSE06-D3(BJ)": {"highest_filled": -4.28, "lowest_empty": -3.79}}, "dipole_e_Å": -0.12, "positions_Å": "In16 2.13 2.84 22.93; Te28 2.14 4.42 20.41; In31 -0.19 6.13 20.35; In32 4.48 6.10 20.33; In40 2.15 2.82 18.03"}, {"state": "Te in the fourth atomic layer", "formula": "In₅₄As₅₃H₁₂Te", "forms_relaxed_by_dft": 2, "bonded_neighbours_Å": {"Te44": "In56 2.86, In46 2.87, In47 2.87, In32 2.90"}, "bader_charges_e": {"Te44": -0.67}, "moments_muB": {"cell": 1.0, "In8": 0.39}, "gap_eV": {"r²SCAN+rVV10": 0.26, "HSE06-D3(BJ)": 0.36}, "band_edges_from_the_vacuum_eV": {"r²SCAN+rVV10": {"highest_filled": -4.29, "lowest_empty": -4.03}, "HSE06-D3(BJ)": {"highest_filled": -4.25, "lowest_empty": -3.89}}, "dipole_e_Å": -0.24, "positions_Å": "In32 4.30 5.85 20.58; Te44 4.30 7.49 18.18; In46 1.97 9.17 18.22; In47 6.63 9.17 18.22; In56 4.30 5.84 15.85"}, {"state": "Te in the sixth atomic layer", "formula": "In₅₄As₅₃H₁₂Te", "forms_relaxed_by_dft": 3, "bonded_neighbours_Å": {"Te68": "In80 2.87, In70 2.88, In71 2.88, In56 2.88"}, "bader_charges_e": {"Te68": -0.67}, "gap_eV": {"r²SCAN+rVV10": 0.0, "HSE06-D3(BJ)": 0.05}, "dipole_e_Å": -0.04, "positions_Å": "In56 4.30 5.82 16.28; Te68 4.30 7.48 13.93; In70 1.96 9.16 13.90; In71 6.64 9.16 13.90; In80 4.30 5.83 11.59"}]}, "notes_on_the_results": {"doubts": ["In the deep reference the dopant's carrier is spread out, while with the dopant in some shallower sites it's trapped on one other atom. Those values include that trapping, which a hybrid tends to favour."]}, "run_times": ["r²SCAN+rVV10 relaxation in our DFT code, with the learned potential PET-MAD choosing the steps, 10 runs (120 atoms): 529 to 1,560 s each on 32 vCPUs (AMD EPYC, Intel Xeon).", "r²SCAN+rVV10 single point in our DFT code, with a search for lower electronic states, 10 runs (120 atoms): 212 to 923 s each on 32 vCPUs (AMD EPYC, Intel Xeon).", "rev-vdW-DF2 single point in our DFT code, with a search for lower electronic states, 5 runs (120 atoms): 135 to 344 s each on 32 vCPUs (AMD EPYC).", "RPBE single point in our DFT code, with a search for lower electronic states, 5 runs (120 atoms): 157 to 759 s each on 32 vCPUs (AMD EPYC, Intel Xeon).", "HSE06-D3(BJ) single point in our DFT code, with a search for lower electronic states, 5 runs (120 atoms): 46 to 53 s each on one H100.", "r²SCAN+rVV10 single point in our DFT code, with a search for lower electronic states, 5 runs (120 atoms): 583 to 1,800 s each on 60 vCPUs (AMD EPYC)."]}